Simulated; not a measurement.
{"material": "amorphous SiO₂/largely crystalline HfO₂ with an oxide layer of 75% Pr and 25% Ba", "family": "dipole layers between amorphous silica and largely crystalline hafnia", "design": {"dopant": "Ba", "codopant": "Pr", "share": 75}, "added_cations_1e14_per_cm2": {"Ba": 1.81, "Pr": 5.44}, "method": "Learned potentials made this structure. NEP89 quenched the two films, and PET-MAD relaxed them, and then, with every mass set to 25 u, melted the middle of the stack at 5000 K, held it at 3200 K for 4.5 ps, cooled it to 1400 K in 9 ps and then to 100 K, and relaxed it. r²SCAN in our DFT code at 500 eV (PAW, Γ point, dipole correction) then relaxed it for up to 12 steps, towards 0.12 eV/Å. Atoms tagged 0 stayed where the potentials put them, and those tagged 2 moved as one body. The undoped stacks' and crystalline oxides' values were calculated beforehand in our DFT code, with the same PAW files. A threshold shift is the vacuum step of a blank, which is the same stack with a layer of HfO₂, less this stack's. The learned potential is poor for open 4f shells, so it melted La in place of Pr, and only the DFT relaxation tells the two apart. There Pr is trivalent, with its 4f electrons held in the core, so their levels are left out of the gap.", "check_against_measurements": "This method missed its check: for six elements, differences between mean shifts were 0.32 V off, where 0.25 was allowed and predicting no change gives 0.44. That supports a large change's direction, and not its size. The other quantities are unchecked. No measured shift was compared for Ba. No measured shift was compared for Pr.", "limits": "There is no silicon channel, gate metal or fixed charge, and the layer was put at the interface by hand. The potentials have no explicit long-range electrostatics. PET-MAD's energies favour large dipoles more than r²SCAN's do, so it probably exaggerates differences between layers. The slab's free faces can set its gap. The melt's height is fixed by an assumed volume for each oxide, which the added thickness mostly repeats.", "note": "This is one small glass. Its step scatters from glass to glass by 0.6 to 1.2 V, depending on the layer, so only the mean of many is a prediction. A state's shares are as our DFT code divides it among the atoms, and another division would give other shares.", "caution": "Some of these results are doubtful; see the notes after them.", "zero_of_the_shifts": "The blank only adds HfO₂ to HfO₂, which should shift nothing, yet its vacuum step lies 0.26 ± 0.05 V from that of the stack with no layer, for an unknown cause. So the zero of these shifts is unsure by about that much, and those from the blank were mostly more negative than the measured ones.", "threshold_shift_of_all_cells_V": {"mean": -0.905, "standard_error": 0.081, "cells": 128, "mean_from_the_stack_with_no_layer": -0.641}, "r2SCAN": {"vacuum_step_hafnia_less_silica_eV": -0.459, "slab_gap_eV": 4.054, "highest_filled_state_shares": {"O": 0.92, "Si": 0.0, "Hf": 0.05, "Pr": 0.0, "Ba": 0.03}, "lowest_empty_state_shares": {"O": 0.66, "Si": 0.15, "Hf": 0.02, "Pr": 0.13, "Ba": 0.04}, "threshold_shift_V": -1.381, "largest_force_left_eV_per_angstrom": 0.118, "dopants": {"Ba": {"effective_coordination_number": 5.51, "oxygen_bond_angstrom": 2.745, "share_of_its_oxygens_on_Si": 0.36, "share_of_its_oxygens_on_Hf": 0.55}, "Pr": {"effective_coordination_number": 5.44, "oxygen_bond_angstrom": 2.407, "share_of_its_oxygens_on_Si": 0.42, "share_of_its_oxygens_on_Hf": 0.5}}, "Si_O_Si_bridges": 44, "oxygens_on_one_Si": 8, "O_O_bonds": 0}, "structure_from_the_learned_potentials": {"cell_angstrom": [10.5, 10.5, 30.0], "elements": "O Si O Si O O Si Si O Si O Si O O O O Si O O O O Si Si O O O Si O O O O O Si O O O O Si O O O O Si O O Si Si Si O O O Si O O Si O O O O O O Si Si O O O O O Si Si Si Si O Hf O O Hf O O O Hf Hf O O O Hf O Hf O Hf O O Hf O O O O Hf O O O O O Hf Hf O O Hf Hf O O Hf Hf O Hf O O Hf O O O O O O O O Hf O Hf O Hf O O O O O O Hf O O O Hf Hf Hf Pr O O O Ba Pr O Pr Pr O Ba Pr O O Pr O O O O", "tags": "0011100001111100010101111001100101010111011010111111001101100000000000111122222221121211112122221211111121212222222221211112222111221212111121111111111111111111111", "positions_angstrom": [[10.264, 2.8, 5.668], [2.263, 7.018, 7.212], [2.086, 3.743, 12.933], [5.914, 0.415, 14.733], [3.746, 7.204, 11.434], [3.798, 2.827, 8.457], [10.419, 5.594, 7.708], [8.931, 3.667, 6.176], [3.517, 6.931, 6.209], [4.124, 7.7, 12.972], [4.848, 1.769, 10.332], [3.737, 2.867, 10.027], [7.545, 3.588, 11.331], [3.434, 9.247, 13.086], [2.628, 7.058, 8.793], [5.298, 7.05, 8.033], [6.586, 6.3, 8.625], [6.173, 1.846, 15.437], [7.691, 7.498, 8.69], [8.814, 6.213, 10.74], [1.378, 5.684, 7.029], [10.186, 0.478, 12.687], [4.21, 0.021, 12.414], [9.296, 2.281, 10.085], [0.4, 0.163, 11.239], [4.754, 1.205, 6.516], [3.985, 2.627, 6.853], [7.151, 0.895, 10.54], [9.801, 9.667, 13.501], [5.816, 10.239, 8.486], [1.142, 0.468, 6.298], [2.131, 2.894, 10.456], [9.658, 3.0, 8.738], [3.141, 1.252, 12.524], [2.437, 2.69, 6.304], [2.747, 2.369, 15.005], [10.167, 6.987, 8.484], [7.508, 5.259, 11.277], [0.726, 1.446, 13.538], [5.534, 0.57, 13.164], [7.506, 3.908, 5.39], [1.481, 8.3, 10.749], [5.693, 0.422, 10.001], [3.308, 9.922, 7.608], [8.842, 1.448, 12.467], [5.055, 7.336, 6.446], [0.505, 9.46, 10.169], [9.039, 7.35, 9.578], [6.423, 5.664, 10.114], [4.643, 10.271, 15.553], [9.494, 8.778, 10.186], [2.411, 4.226, 11.395], [1.452, 8.335, 6.704], [1.031, 9.946, 8.704], [2.465, 7.058, 10.433], [4.022, 4.192, 10.977], [5.306, 8.948, 6.222], [1.772, 5.637, 10.944], [1.063, 6.963, 15.755], [5.923, 6.235, 5.58], [10.247, 4.506, 8.89], [1.723, 9.815, 7.283], [6.281, 4.722, 6.152], [6.855, 5.044, 7.641], [4.933, 3.802, 6.224], [8.547, 2.899, 7.559], [9.44, 5.187, 6.486], [0.447, 2.175, 8.153], [0.943, 2.064, 6.583], [4.836, 10.209, 7.18], [2.198, 2.151, 13.514], [8.121, 2.066, 11.15], [4.194, 5.332, 20.891], [0.658, 9.66, 18.994], [0.649, 6.474, 24.546], [0.644, 8.915, 24.608], [9.398, 2.527, 24.185], [2.394, 6.523, 22.588], [4.144, 6.472, 24.545], [2.396, 1.275, 22.604], [2.395, 7.769, 24.177], [4.198, 4.163, 19.093], [7.644, 5.329, 20.924], [9.395, 9.248, 22.795], [4.217, 7.813, 20.693], [5.898, 2.527, 24.185], [4.109, 0.12, 20.937], [5.855, 1.496, 20.417], [9.311, 0.271, 18.964], [2.52, 6.619, 20.504], [5.892, 6.527, 22.587], [5.811, 0.069, 18.922], [0.648, 5.11, 23.07], [2.396, 3.993, 22.788], [7.646, 8.916, 24.61], [0.646, 3.672, 24.604], [7.961, 9.002, 17.391], [9.395, 7.771, 24.178], [9.215, 5.523, 18.785], [2.492, 5.456, 18.895], [7.634, 7.859, 20.73], [5.952, 5.346, 18.892], [7.588, 2.625, 20.428], [9.246, 6.578, 20.507], [4.146, 10.362, 23.086], [0.517, 9.439, 17.022], [9.398, 6.523, 22.591], [0.726, 4.102, 18.951], [7.647, 10.363, 23.088], [5.897, 3.998, 22.79], [7.647, 1.23, 24.563], [2.396, 2.525, 24.186], [0.646, 10.362, 23.086], [9.4, 3.993, 22.786], [7.649, 5.11, 23.067], [0.649, 1.228, 24.562], [4.144, 8.914, 24.606], [9.421, 1.636, 20.469], [4.147, 1.228, 24.561], [7.798, 6.969, 15.438], [5.939, 8.094, 18.897], [7.785, 3.693, 16.929], [9.522, 2.926, 18.845], [5.897, 9.252, 22.798], [7.649, 3.672, 24.6], [5.896, 1.279, 22.604], [5.895, 7.77, 24.177], [2.016, 8.297, 19.592], [7.646, 9.343, 19.338], [4.156, 2.687, 20.65], [4.146, 5.109, 23.069], [2.395, 9.248, 22.795], [9.751, 8.165, 19.33], [9.397, 1.274, 22.605], [0.667, 0.167, 20.872], [7.644, 6.475, 24.541], [2.542, 0.26, 18.818], [2.434, 1.571, 20.453], [0.626, 5.616, 20.801], [7.61, 0.156, 20.958], [4.145, 3.67, 24.602], [7.641, 3.999, 18.814], [4.068, 9.239, 19.264], [5.946, 6.68, 20.439], [9.635, 7.166, 16.932], [4.819, 9.948, 10.989], [7.333, 5.727, 12.778], [5.679, 7.941, 13.264], [8.796, 1.149, 16.482], [7.934, 8.055, 13.412], [3.749, 8.561, 17.372], [4.155, 1.786, 16.916], [5.99, 8.283, 16.456], [4.145, 4.149, 16.914], [6.51, 4.486, 15.026], [2.282, 8.836, 15.568], [7.15, 9.895, 14.916], [2.466, 2.89, 18.754], [2.307, 4.961, 15.668], [5.701, 2.732, 18.676], [0.664, 4.358, 17.004], [3.454, 6.886, 14.208], [0.726, 2.726, 20.647]]}, "structure_after_r2SCAN": {"cell_angstrom": [10.5, 10.5, 30.0], "elements": "O Si O Si O O Si Si O Si O Si O O O O Si O O O O Si Si O O O Si O O O O O Si O O O O Si O O O O Si O O Si Si Si O O O Si O O Si O O O O O O Si Si O O O O O Si Si Si Si O Hf O O Hf O O O Hf Hf O O O Hf O Hf O Hf O O Hf O O O O Hf O O O O O Hf Hf O O Hf Hf O O Hf Hf O Hf O O Hf O O O O O O O O Hf O Hf O Hf O O O O O O Hf O O O Hf Hf Hf Pr O O O Ba Pr O Pr Pr O Ba Pr O O Pr O O O O", "tags": "0011100001111100010101111001100101010111011010111111001101100000000000111122222221121211112122221211111121212222222221211112222111221212111121111111111111111111111", "positions_angstrom": [[10.264, 2.8, 5.668], [2.263, 7.018, 7.212], [2.091, 3.754, 12.901], [6.003, 0.49, 14.486], [3.788, 7.2, 11.324], [3.798, 2.827, 8.457], [10.419, 5.594, 7.708], [8.931, 3.667, 6.176], [3.517, 6.931, 6.209], [4.308, 7.73, 12.799], [4.927, 1.855, 10.322], [3.761, 2.897, 10.028], [7.53, 3.576, 11.286], [3.487, 9.22, 13.0], [2.628, 7.058, 8.793], [5.298, 7.05, 8.033], [6.586, 6.3, 8.625], [6.292, 1.906, 15.192], [7.691, 7.498, 8.69], [8.814, 6.204, 10.714], [1.378, 5.684, 7.029], [10.194, 0.505, 12.624], [4.162, 0.042, 12.307], [9.285, 2.271, 10.069], [0.401, 0.22, 11.173], [4.754, 1.205, 6.516], [3.985, 2.627, 6.853], [7.162, 0.855, 10.516], [9.871, 9.661, 13.391], [5.816, 10.239, 8.486], [1.142, 0.468, 6.298], [2.142, 2.926, 10.421], [9.658, 3.0, 8.738], [3.037, 1.219, 12.415], [2.437, 2.69, 6.304], [2.802, 2.324, 14.908], [10.167, 6.987, 8.484], [7.502, 5.242, 11.247], [0.684, 1.502, 13.498], [5.485, 0.686, 12.96], [7.506, 3.908, 5.39], [1.481, 8.317, 10.756], [5.681, 0.454, 9.978], [3.308, 9.922, 7.608], [8.833, 1.45, 12.442], [5.055, 7.336, 6.446], [0.505, 9.471, 10.167], [9.039, 7.352, 9.571], [6.413, 5.651, 10.096], [4.781, 10.316, 15.357], [9.498, 8.773, 10.195], [2.403, 4.251, 11.365], [1.452, 8.335, 6.704], [1.031, 9.946, 8.704], [2.459, 7.075, 10.42], [4.019, 4.23, 10.972], [5.306, 8.948, 6.222], [1.754, 5.668, 10.953], [1.259, 6.983, 15.432], [5.923, 6.235, 5.58], [10.247, 4.506, 8.89], [1.723, 9.815, 7.283], [6.281, 4.722, 6.152], [6.855, 5.044, 7.641], [4.933, 3.802, 6.224], [8.547, 2.899, 7.559], [9.44, 5.187, 6.486], [0.447, 2.175, 8.153], [0.943, 2.064, 6.583], [4.836, 10.209, 7.18], [2.182, 2.142, 13.457], [8.1, 2.052, 11.125], [4.455, 5.481, 20.525], [0.912, 9.82, 18.658], [0.909, 6.629, 24.185], [0.904, 9.071, 24.247], [9.658, 2.683, 23.824], [2.654, 6.678, 22.227], [4.404, 6.628, 24.184], [2.656, 1.431, 22.243], [2.655, 7.924, 23.816], [4.468, 4.323, 18.731], [7.907, 5.474, 20.563], [9.655, 9.403, 22.434], [4.475, 7.943, 20.35], [6.158, 2.683, 23.824], [4.359, 0.261, 20.594], [6.1, 1.646, 20.057], [9.599, 0.472, 18.616], [2.774, 6.763, 20.146], [6.152, 6.682, 22.226], [5.997, 0.242, 18.527], [0.908, 5.266, 22.709], [2.656, 4.149, 22.427], [7.906, 9.071, 24.249], [0.906, 3.828, 24.243], [8.227, 9.238, 17.053], [9.655, 7.927, 23.817], [9.372, 5.77, 18.368], [2.747, 5.606, 18.522], [7.907, 8.002, 20.4], [6.209, 5.518, 18.51], [7.821, 2.766, 20.089], [9.498, 6.725, 20.135], [4.406, 10.518, 22.725], [0.766, 9.529, 16.699], [9.658, 6.679, 22.23], [1.042, 4.224, 18.629], [7.907, 10.519, 22.727], [6.157, 4.154, 22.43], [7.907, 1.386, 24.202], [2.656, 2.681, 23.825], [0.906, 10.518, 22.726], [9.66, 4.149, 22.425], [7.909, 5.265, 22.706], [0.909, 1.384, 24.201], [4.404, 9.069, 24.245], [9.684, 1.811, 20.136], [4.407, 1.383, 24.2], [7.935, 7.076, 15.231], [6.232, 8.283, 18.604], [8.046, 3.715, 16.627], [9.772, 3.173, 18.618], [6.157, 9.407, 22.437], [7.909, 3.828, 24.24], [6.156, 1.435, 22.243], [6.155, 7.925, 23.816], [2.24, 8.464, 19.319], [7.948, 9.494, 19.013], [4.413, 2.837, 20.317], [4.406, 5.265, 22.708], [2.655, 9.404, 22.434], [9.982, 8.361, 19.0], [9.657, 1.43, 22.244], [0.939, 0.318, 20.522], [7.904, 6.631, 24.18], [2.833, 0.399, 18.429], [2.707, 1.705, 20.116], [0.874, 5.758, 20.424], [7.858, 0.307, 20.591], [4.405, 3.826, 24.241], [7.902, 4.141, 18.482], [4.331, 9.367, 18.949], [6.213, 6.826, 20.088], [9.836, 7.382, 16.62], [4.68, 10.002, 10.845], [7.341, 5.735, 12.727], [5.843, 8.127, 12.819], [9.009, 1.264, 16.096], [8.062, 8.062, 13.197], [3.99, 8.514, 17.142], [4.34, 1.834, 16.731], [6.233, 8.439, 16.219], [4.356, 4.251, 16.579], [6.548, 4.577, 14.934], [2.553, 8.823, 15.384], [7.24, 9.962, 14.559], [2.752, 3.008, 18.425], [2.498, 5.003, 15.366], [5.937, 2.892, 18.34], [0.881, 4.351, 16.709], [3.838, 6.874, 14.088], [1.02, 2.863, 20.321]]}, "notes_on_the_results": {"known_limit": "Where our DFT code holds a lanthanide's 4f shell in the core, it uses pslibrary's PAW files with an added f projector. That projector was set by agreement with VASP, so a repeat in VASP isn't wholly independent. "}, "run_times": ["melt and quench of 2 cells with the learned potential PET-MAD, 64 runs (163 atoms): 4,009 to 5,451 s each on 4 vCPUs (AMD EPYC).", "r²SCAN relaxation in our DFT code, 128 runs (163 atoms): 138 to 1,197 s each on 16 vCPUs (AMD EPYC, Intel Xeon).", "HSE06 single point in our DFT code, 4 runs (163 atoms): 580 to 788 s each on 16 vCPUs (AMD EPYC)."]}